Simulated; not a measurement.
{"formula": "TlNO2", "space_group": "P3_121", "property": "band gap under pressure", "method": {"name": "r²SCAN, from cells of slightly less and more volume with the shape and atoms relaxed, at 0 K", "program": "dft", "known_error": "In our tests of r²SCAN on nine mostly stiff crystals without moments, the gap's dE/d ln V was on average 1.0 eV from the measured one and its dE/dP 7 meV per GPa, though a soft crystal's error per GPa can be many times that."}, "notes": ["The slopes leave out spin–orbit coupling, which can change them.", "The remaining notes are on the crystal's structure and ground state.", "The gap in r²SCAN is typically 20 to 30% too narrow, by our tests."], "structure": {"cell": {"a": 5.564, "c": 7.343}, "sites": [["Tl", "3a", 0.2953, 0, "1/3"], ["N", "3b", 0.3103, 0, "5/6"], ["O", "6c", 0.123, 0.4933, 0.0475]], "relaxed_in": "r²SCAN", "starting_structure": "a calculated one from the Materials Project"}, "values": {"gap_slope_with_pressure_meV_per_GPa": -122, "gap_slope_with_log_volume_eV": 3.23, "least_direct_gap_slope_with_log_volume_eV": 3.12, "hydrostatic_bulk_modulus_GPa": 26.5}, "ground_state": {"method": "r²SCAN", "program": "dft", "energy_above_hull_meV_per_atom": 143, "band_gap_eV": 1.86, "band_gap_with_spin_orbit_eV": 1.79, "magnetic_order": "none"}, "notes_on_the_results": {"notes": ["With 2% less and more volume (steps of 0.02 in ln V), and the shape and atoms relaxed, the pressure changes by +0.56 and −0.50 GPa, which is a bulk modulus of 26.5 GPa. Each 1% of volume changes a by 0.34% and c by 0.31%.", "The r²SCAN gap changes by −67 meV when squeezed and by +62 meV when stretched, so dE/d ln V is 3.23 eV and dE/dP is −121.8 meV per GPa.", "The least direct gap changes by −65 meV when squeezed and by +60 meV when stretched, so its dE/d ln V is 3.12 eV and its dE/dP is −117.6 meV per GPa."]}, "run_times": {"this_property": ["r²SCAN relaxation in a fixed cell, 5 runs (12 atoms, 240 k-points): from 8 s (1 step) to 15 s (5 steps) on 16 vCPUs (AMD EPYC), summing to 53 s.", "r²SCAN single point with band energies, 3 runs (12 atoms): from 12 s (4×4×4 k-mesh, bands at 32 k-points) to 13 s (48 k-points, bands at 38 k-points) on 4 vCPUs (AMD EPYC), summing to 38 s.", "Together these used 17 vCPU-minutes."]}}